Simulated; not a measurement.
{"formula": "K3UF7", "space_group": "I4_1/a", "property": "magnetic ground state among collinear orders", "method": {"name": "r²SCAN+U (U = 1 eV on uranium)", "program": "dft", "known_error": "On oxides and halides of Ce and uranium we have tested it on only two measured magnets, which are too few to give its error."}, "notes": ["The moments are spins alone, and a site's is that within a sphere whose radius is about 0.4 of its atom's shortest bond.", "The values with spin–orbit coupling rest on a further run, with no atom moved and the spins started along c. All the others leave it out. A small change in an actinide's spin doesn't show that the coupling matters little.", "The moments on uranium are the spins alone, without the orbital moment, which opposes the spin and is usually as large or larger. The real moments on uranium, and their order, may be quite different, or they may vanish.", "This is the lowest state found from eight collinear starts.", "In our tests on UO₂, CeO₂ and CeF₃, the gap in r²SCAN+U was about 1 to 3 eV too narrow (against the measured gaps in Chen and Kaltsoyannis, J. Phys. Chem. C 126, 11426, 2022; Lukens et al., Chemical Science, 2023; and Itoh et al., Journal of Luminescence, 2009).", "With spin–orbit coupling a gap in r²SCAN+U is usually too narrow, so it needn't be nearer the real one than the gap without."], "caution": "Some of these results are doubtful; see the notes after them.", "values": {"magnetic_order": "ferromagnetic", "kind_of_order_is_decided_in_this_method": false, "net_moment_μB_per_formula_unit": 2.0, "magnetisation_T": 0.12, "site_moments_μB": {"U": 1.65}, "with_spin_orbit": {"sizes_of_spin_moments_μB": {"U": 1.56}, "net_spin_moment_μB_per_formula_unit": 1.9}, "without_it_on_the_same_k_points": {"sizes_of_spin_moments_μB": {"U": 1.65}, "net_spin_moment_μB_per_formula_unit": 2.0}}, "structure": {"origin_choice": 2, "cell": {"a": 9.22, "c": 18.077}, "sites": [["K", "4a", 0, 0.25, 0.125], ["K", "4b", 0, 0.25, 0.625], ["K", "16f", 0.2162, 0.0064, 0.4861], ["U", "8e", 0, 0.25, 0.3543], ["F", "8e", 0, 0.25, 0.4797], ["F", "16f", 0.0077, 0.3947, 0.2541], ["F", "16f", 0.0717, 0.4779, 0.3918], ["F", "16f", 0.0725, 0.4744, 0.8975]], "relaxed_in": "r²SCAN+U (U = 1 eV on uranium)", "starting_structure": "a measured one from the Crystallography Open Database"}, "ground_state": {"method": "r²SCAN+U", "program": "dft", "energy_above_hull_meV_per_atom": 20}, "notes_on_the_results": {"notes": ["The lowest orders that were compared lie within 1 meV per magnetic atom of each other, so in this method the crystal would order only below about 10 K, if at all, unless other pairs of spins couple more strongly.", "The magnetic order is undecided, since the lowest states are too close to rank with confidence. One of them has opposed spins and no net moment, and the values are for another.", "The electrons with a U may settle in several states, and this is the lowest that a search found in this cell.", "The ground state's band edges weren't searched for again with spin–orbit coupling, so its gap with that may be too wide."]}}